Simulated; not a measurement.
{"formula": "Ba5OSe4", "space_group": "I4", "property": "second-order optical susceptibility", "method": {"name": "r²SCAN perturbation theory to third order, for the electrons at low frequency with the ions held, on the structure from r²SCAN+rVV10", "program": "The DFT code, with our own scripts for the figures over directions", "known_error": "In our tests on 17 crystals with gaps over 1.5 eV in r²SCAN, a main entry was typically 15% from the one measured with infrared light and at worst 3 times it, in NaNO₂, and small entries were far rougher."}, "notes": ["The response has local fields but no excitons, and keeps r²SCAN's own gap, which is about 2.4 eV on its k-mesh, though a mesh can miss the band edges.", "d is half of χ⁽²⁾, in Voigt's notation with x, y and z along a, b and c. Symmetry, and Kleinman's at low frequency, gives the entries that aren't listed, and all change sign in the inverted crystal.", "A powder's d is Kurtz and Perry's root mean square over orientations, which ignores phase matching. The largest d is a size, without its sign.", "Miller's ratio is the powder's d over the cube of the mean linear susceptibility.", "The remaining notes are on the crystal's structure and ground state.", "The gap in r²SCAN+rVV10 is typically 20 to 30% too narrow, by our tests."], "structure": {"cell": {"a": 10.071, "c": 6.557}, "sites": [["Ba", "2a", 0, 0, 0], ["Ba", "8c", 0.0894, 0.2741, 0.4414], ["O", "2a", 0, 0, 0.3828], ["Se", "8c", 0.093, 0.3008, 0.9374]], "relaxed_in": "r²SCAN+rVV10", "starting_structure": "a calculated one from the Alexandria database"}, "values": {"powder_d_pm_per_V": 3.0, "largest_d_with_pump_and_harmonic_polarised_alike_pm_per_V": 7.29, "light_polarised_for_that_d": "along c", "d_pm_per_V": {"d33": 7.29, "d31": -0.42}, "refractive_indices_for_light_polarised": {"across c": 2.168, "along c": 2.173}, "miller_ratio_pm_per_V": 0.059}, "ground_state": {"method": "r²SCAN+rVV10", "program": "dft", "energy_above_hull_meV_per_atom": 85, "magnetic_order": "none"}, "run_times": {"this_property": ["r²SCAN DFPT Raman tensors and χ⁽²⁾ with their ground state (10 atoms, 4×4×4 k-mesh, further k-points of its own for the field's response): 6.4 min on 16 vCPUs (Intel Xeon)."]}}